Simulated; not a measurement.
{"film": "TiN", "face": "TiN(100)", "precursor": "Ti(CH3)2Cp2", "co_reactants": ["NH3"], "abbreviations": {"CpH": "cyclopentadiene, C5H6", "Cp": "cyclopentadienyl, C5H5"}, "about": "A calculated cycle of thermal atomic layer deposition (ALD), in growth on one face of the film itself, so it says nothing of nucleation on another material. Its values are calculated, and use a measurement only where they say so. The precursor and the process may never have been tried, and volatility wasn't calculated. * marks an adsorbed species, (g) a gas and (s) a solid. Formulas show which atoms are joined, and no multiple bonds.", "caveat": "In rev-vdW-DF2's tests of this slab with Cl, CO and an adatom, a finer k-mesh than the energies' moved an energy of adsorption by up to 0.03 eV (1.4%), a wider cell (where the site was the same) by 0.010 eV (0.5%), and more held layers by 0.12 eV (6.2%), where the percentages are of those energies' mean size. Its low work function can bring the program's warning of density in the vacuum, but 7.5 Å more vacuum moved the energies of NH₃, NH₂ and Br by under 0.001 eV (0.1% of their binding). Vibrations are taken on a rigid slab, so by the reduced mass the stretch of a bond to one of its N, other than H's, can be a quarter or more too low.", "series": ["Thermal ALD on TiN(100) with NH3, in which the metal's precursor changes", "Thermal ALD on TiN(100) from Ti(CH3)2Cp2, in which the co-reactant changes", "Thermal ALD from Ti(CH3)2Cp2 and NH3, in which the film or its face changes"], "conditions": "Ti(CH3)2Cp2 at 10 Pa for 2 s, then NH3 at 100 Pa for 10 s, each followed by 5 s in vacuum.", "method": {"slab": "The slab was cut from the crystal at rev-vdW-DF2's lattice (a = 4.230 Å), and is 6.4 Å thick, with its lowest 50% of atoms held and N and Ti outermost. In rev-vdW-DF2 it had the lowest surface energy of 6 endings with the film's own formula, of 6 low-index faces that aren't polar, each in its smallest cell.", "dft": "Plane-wave PAW DFT in our DFT code. Each adsorbed fragment and each step was calculated alone on a slab about 11 to 14 Å wide. Learned potentials proposed poses and paths, and rev-vdW-DF2 gave the structures and the adsorbates' harmonic vibrations. r²SCAN+rVV10, optB88-vdW and RPBE are single points on those. optB88-vdW is close kin to rev-vdW-DF2, so their agreement shows little. RPBE has no dispersion, and can leave a molecule unbound on those structures, which acts as a false barrier to its landing, so its kinetics means little for bulky precursors.", "network": "The steps were listed by rule: the loss of each ligand, the scissions of small fragments, chosen transfers of H and of ligands, and the ways to volatile products. A step outside that list may be faster. A metal complex or silane that any of our cycles doses is taken only in the pose in which it lands, even where a step makes it on the face. Some have a form that is lower by 0.2 to about 2 eV, so such a step can be far too slow. A larger ligand breaks down only by the one or two routes that a rough search with the learned potential PET-MAD found easiest, and takes H in one order. That choice matters: for one Ru precursor, adding other cycles' carbon fragments cut the growth 7 to 600 times, and the precursor's own deposition thousands of times. On a nitride the metal can also take one NH3, or a fragment of it, which may have fewer H as ligands leave. It keeps that while its other ligands leave in one assumed order. The metal and its N then join a nitride as at a kink, bare or with one adsorbed O, or in the further run with one halogen, and nitrides can grow in every run. No N bridges two adsorbed metal atoms, and the slab's own N can be bonded to, but leaves only by way of the solid. An amine or a hydrazine gives the metal N only by breaking on the face. For crowding, species with only N, H and the metal count as a co-reactant's, whichever reactant brought their N.", "rates": "Harmonic transition-state theory, on the adsorbates' own modes less a saddle's lowest, with those under 50 cm⁻¹ raised to that, and ideal gases with their full entropy. There's no tunnelling, and equivalent paths count once. Diffusion and a molecule's landing in its adsorbed state are assumed to have no barrier. An atom joins or leaves a solid, with no barrier, as a bare adatom. On a flat face a lone one usually lies well above the solid, so the last ligand may leave more easily at a real step or island. A metal atom can also do so with one of the face's O, as at a kink, and in a further run with one halogen. Either can give etching, which may or may not be real. Where DFT's layers of a compound film's own elements, or of Al or Zn, gather into islands, atoms also pass straight between those and the solids, which can speed etching as well as growth, though a step's values are a lone adatom's. Other atoms first have to leave theirs.", "simulation": "Our own mean-field rate equations, with 15 sites a nm² and nothing fitted to measurements, ran from the clean face for up to 100 cycles. Residues can go on building up for thousands, so even a growth that isn't marked as still changing may later fall, or stop. By-products never return, one with a metal, Si or B but no C or H leaves no faster than its vapour pressure in that functional allows (where it isn't also a reactant, and the calculated solids and 100 Pa of O2 can make it up; RPBE's is often many powers of ten above the others', and can give false etching), and the face keeps its structure. In a cycle, residues stay on top and block the face, and a solid that their chemical potentials favour is only noted. The precursor was also run by itself, on the steps that all its cycles on this face share, and once more with its metal's carbides, nitrides, oxides and phosphides free to grow and one atomic layer of the film within reach. Any carbon of its own can also become graphite, with no barrier, in a third such run, and in no other. In those three its own O, and its N except on a nitride, are crowded as its other fragments are. No other solid has a surface of its own, so the model can miss the growth of an oxide that ends a real window. The cycles ended sooner only where they repeated exactly, or were very slow to integrate. Any others are marked as still changing if their deposit varied by over 5% plus 0.005 atoms a nm² in the last 30, unless they swing. A swing's mean can depend on the time steps. The metal and each calculated compound of the film's two elements can grow, with no barrier to nucleation or to mixing, though a bare metal atom reaches a compound only through its pure solid, and one atomic layer of the earlier film can react in each cycle, or in the whole of a reactant's run by itself. Many windows rest on that depth. Bare foreign adatoms that are under 1e-20 a site name no solid, unless the face also holds islands of them, or bare carbon chains.", "crowding": "A fragment's binding weakens as in DFT's layers of it, or of one with the same two or more atoms other than H, and steeply beyond the densest, which a small cell can make too sharp for a large ligand. Any other, and NH3, is raised by the layer's spreading pressure times its van der Waals footprint, and if it's volatile by at most its binding. Any attraction in DFT's layers is left out, unless single atoms gather into islands. A gas with a calculated vapour pressure counts as volatile above 1e-4 Pa, a sharp switch that can itself start or stop the growth. Only this cycle's own layers lend their curves, so another cycle on this face may crowd the same fragment differently. A molecule that may lie on top of the layer takes almost no room, so one that evaporates slowly can pile up past a layer. A metal complex's saddle is raised as its reactants are, and any other by the mean of its two sides. There are no hydrogen bonds between unlike species, so NH3 and H2O are hindered too much. In 5678 of our rev-vdW-DF2 calculations of a fragment or a saddle in a layer of another, made after this rule was chosen, the mean rise was 0.52 eV, and 0.80 eV by this rule, whose mean error was 0.50 eV (77% of the rises' mean size). 40% of those layers were of O, CO, Cl or F, and 75% on pure metals. A full layer can jam, since a step's products need their whole size in it, which can give a false lack of growth. Growth can be very sensitive to those sizes: making one residue 7% smaller cut one cycle's a hundredfold, and giving fragments that differ only in H their own sizes, in place of one, moved some onsets by over 200 K, in several functionals alike. The model also assumes that H crowds only H, that bare metal atoms crowd only each other, that a co-reactant's own O, N, halogen, Si, B, Al or Zn species crowd only each other (but for O beside a halide or oxide precursor), and that all the rest crowd each other. In DFT's layers those groups do crowd each other. The assumption stands in for a real layer's defects and for reactions on top of it, so the groups' amounts can add up to more than a real face holds. One further run has a single group. Where a layer was calculated in two cells, and its lone fragment binds more strongly in the wider one than in the narrower, that gain is left out, as is any smaller repulsion."}, "checks_against_measurements": ["This model missed our pass mark against published processes (70% of each outcome right, and temperatures within 50 K, better than guessing their median and 75% in order). So did an earlier version, whose cases guided its changes. It ran at its own doses, on flat faces, and is fitted to no case, but wasn't built blind to any. Growth counted, self-limited or not, at any temperature that the paper tried, unless one foreign solid stayed favoured. The figures are rev-vdW-DF2's. Its new cases are too few for a pass. Of 6 processes that grew the metal, it grew it in 3, but all of those are just old cases with one more dose. In 6 that grew an oxide or a nitride, it grew no metal, but nothing else either. For 7 precursors, its temperatures of decomposition were a mean 219 K from the published ones (42% of the absolute temperature; +162 K with its sign), or 120 K (23%; +40 K) if their carbon can become graphite, against 85 K for guessing their median. Many of the published ones are only upper bounds, and one is disputed. On the old cases, which are no test of the changes, it grew the metal in 19 of the 24 that did (RPBE in 4, and rev-vdW-DF2 in 2 if every adsorbate crowds every other), and wrongly in 3 of the 11 that didn't. It was off by 78 K (16%; +58 K) in 18 lowest reported temperatures of growth, against 47 K for guessing, and by 267 K (50%; +255 K) in 8 of decomposition, or 126 K (24%; +37 K) with graphite, against 86 K. Temperatures outside 50 to 650 °C count as those ends, and without graphite 9 of the 15 precursors didn't decompose below 650 °C. Most of the processes that grew the metal burn the ligands of Ru, Rh or Ir, and none confirms the model's growth from a chloride, or of a silicide or an aluminide.", "The model also missed our pass mark on published processes for Co, Cu, Ni, Pt, W and four nitrides, with no silicide or aluminide among them. They were listed beforehand, but the model was then changed after runs on closely related cycles, and a few weren't calculated. In rev-vdW-DF2 it grew the metal in 13 of 15 that did (7 if every adsorbate crowds every other, and 4 in RPBE), though two of those were only a Cu precursor's own decomposition. The count stayed at 13 until more of nitrogen's steps were added, which made it 14, but that came after these results had been seen, so the gain is no test. It grew the metal in just 2 of 12 more that had been set aside as poorer tests. It grew a conducting nitride in 2 of 10 that did, and only from 450 °C. Of 28 that gave an oxide, another nitride or nothing, it wrongly grew the conductor in 11 (4 with that crowding), and nothing in 14. With O₂ or O₃ as the only co-reactant, all 12 processes of Co, Cu, Ni and W really gave oxides, but it gave the metal in 7. It was off by a mean 122 K (23% of the absolute temperature; +89 K with its sign) in 11 lowest reported temperatures of growth, most of all on the nitrides, against 79 K for guessing their median. In 11 temperatures of decomposition, many only bounds and none on Cu or Ni, it was off by 264 K (51%; +264 K), or 135 K (26%; +84 K) with graphite, against 66 K. Those figures count as 650 °C the 2 that didn't grow below that, and the 7 that didn't decompose (1 with graphite).", "Against the tabulated enthalpies of 26 whole reactions of 12 precursors (halides, carbonyls and RuO₄), for each molecule of precursor, the mean absolute error was 1.57 eV (47% of the mean size) in rev-vdW-DF2, 1.59 (47%) in r²SCAN+rVV10, 1.94 (57%) in optB88-vdW and 1.76 (52%) in RPBE. Every one was too far uphill in every method, so the methods' spread doesn't show this error. VASP repeated three of them in all but RPBE, and was a further 0.05 to 0.36 eV uphill (2% to 13% of the error). In rev-vdW-DF2, 93 differences between them of over 0.3 eV (5.1 on average) were 15% off, and 95% had the right sign. So rev-vdW-DF2 missed our pass mark (0.5 eV and 15%). For 3 that burn two precursors' ligands, the mean absolute error was 5.53 eV (8.9% of the mean size) in rev-vdW-DF2, 4.46 (7.1%) in r²SCAN+rVV10, 5.67 (9.1%) in optB88-vdW and 4.88 (7.8%) in RPBE. So rev-vdW-DF2 missed our pass mark (the same).", "Against 15 barriers of small molecules on Ru, Rh, Ir and NiAl, derived from measurements (three are those of functionals that match molecular beams, one of them RPBE), the mean absolute error was 0.41 eV (46% of the mean size) in rev-vdW-DF2, 0.50 (55%) in r²SCAN+rVV10, 0.35 (39%) in optB88-vdW and 0.16 (18%) in RPBE. On average rev-vdW-DF2 put the 7 from the gas 0.56 eV (77%) too low, the 5 splittings on the surface 0.29 eV (31%) too low and the 3 recombinations 0.28 eV (22%) too high. In rev-vdW-DF2, 29 differences between them of over 0.2 eV (0.87 on average) were 58% off, and 86% had the right sign. So rev-vdW-DF2 missed our pass mark (0.2 eV and 25%, with differences under 50% off and 85% right in sign). RPBE met it. Trends between faces are barely tested. No measured case had a halogen, a precursor or a large ligand, or was on Mo or a silicide.", "Against 9 binding energies of H, O and small molecules on Ru, Rh and Ir, derived from measurements, the mean absolute error was 0.33 eV (29% of the mean size) in rev-vdW-DF2, 0.49 (43%) in r²SCAN+rVV10, 0.33 (29%) in optB88-vdW and 0.29 (25%) in RPBE. In rev-vdW-DF2, all of them were too strong. RPBE's error is mostly that of NH₃ and two alkanes, which it binds too weakly or not at all. In rev-vdW-DF2, 7 differences between them of over 0.2 eV (0.61 on average) were 25% off, and 100% had the right sign. So rev-vdW-DF2 missed our pass mark (0.2 eV and 25%, with differences under 50% off and 85% right in sign). Trends between faces are barely tested. No measured case had a halogen, a precursor or a large ligand, or was on Mo or a compound."], "this_network": {"fragments": 86, "steps": {"with a saddle": 135, "with an estimated top": 11}, "layers": 14}, "how_steps_are_given": "Each functional's list is the reaction energy and the barrier (electronic, in eV), and log10 of the rate constant per second at 200, 300 and 400 °C. All are for the bare face, and count from reactants that lie apart, so crowding changes them. A rate is the constant times each reactant's coverage, and a landing's is for one site at its dose's pressure. The bonds and the prefactor are rev-vdW-DF2's, and the prefactor goes with the electronic barrier at 300 °C. The lists of fastest steps rank only scissions, chosen transfers and desorption, and not additions or most other reverse steps, which may be faster.", "cycle": {"simulation": "rev-vdW-DF2's at 350 °C", "outcome": "self-limited growth, with solid C favoured", "its last cycle's balance for each Ti atom, to two figures, without traces but with side reactions, which an endless supply of gas can make huge": "Ti(CH3)2Cp2(g) + 1.1 NH3(g) → TiN(s) + 2 CpH(g) + 0.41 H2(g) + 0.058 N2(g) + 1.5 CH3(g) + 0.53 CH4(g)", "route": "One closed route along that cycle's net flows, for one unit of TiN. Others run beside it, so its net reaction needn't be the balance.", "net": {"reaction": "Ti(CH3)2Cp2(g) + NH3(g) → TiN(s) + 2 CpH(g) + CH3(g) + CH4(g)", "electronic energy, and free energy at 200, 300 and 400 °C with each gas at 1 bar, in eV": {"rev-vdW-DF2": [0.03, -1.64, -1.93, -2.22], "r²SCAN+rVV10": [0.06, -1.61, -1.91, -2.19], "optB88-vdW": [-0.01, -1.68, -1.97, -2.26], "RPBE": [-0.19, -1.85, -2.15, -2.43]}, "agreement": "The functionals agree on the sign at 300 °C, where they differ by up to 0.24 eV, or 12% of its mean size."}, "doses": [{"dose": "Ti(CH3)2Cp2", "sum": "Ti(CH3)2Cp2(g) → Ti(cyclo[CCHCHCHCH])(Cp)* + CH3(g) + CH4(g)", "steps": [{"step": "Ti(CH3)2Cp2(g) → Ti(CH3)2Cp2*", "rev-vdW-DF2": [-0.87, 0.0, 3.7, 3.7, 3.7], "r²SCAN+rVV10": [-1.08, 0.0, 3.7, 3.7, 3.7], "optB88-vdW": [-1.05, 0.0, 3.7, 3.7, 3.7], "RPBE": [0.29, 0.29, -4.2, -3.5, -2.9]}, {"step": "Ti(CH3)2Cp2* → Ti(CH3)Cp2* + CH3*", "rev-vdW-DF2": [-0.43, 0.47, 8.4, 9.2, 9.7], "r²SCAN+rVV10": [-0.63, 0.21, 11.1, 11.4, 11.6], "optB88-vdW": [-0.47, 0.4, 9.1, 9.7, 10.2], "RPBE": [0.65, 0.65, 7.2, 8.3, 9.1], "bonds_at_the_saddle": "Ti–C 3.49 Å", "log10_prefactor": 13.3}, {"step": "Ti(CH3)Cp2* → Ti(CH3)(Cp)* + (Cp)*", "rev-vdW-DF2": [-0.07, 0.17, 11.2, 11.6, 11.8], "r²SCAN+rVV10": [-0.16, 0.06, 12.5, 12.6, 12.7], "optB88-vdW": [-0.1, 0.13, 11.7, 11.9, 12.1], "RPBE": [-0.34, 0.02, 12.9, 12.9, 13.0], "bonds_at_the_saddle": "Ti–C 3.02 Å", "log10_prefactor": 13.1}, {"step": "Ti(CH3)(Cp)* → Ti(Cp)* + CH3*", "rev-vdW-DF2": [1.2, 1.25, -0.2, 2.2, 3.8], "r²SCAN+rVV10": [1.05, 1.25, -0.2, 2.2, 3.8], "optB88-vdW": [1.13, 1.19, 0.4, 2.7, 4.3], "RPBE": [0.63, 1.02, 2.3, 4.2, 5.6], "bonds_at_the_saddle": "Ti–C 3.27 Å", "log10_prefactor": 13.2}, {"step": "Ti(Cp)* + (Cp)* → TiCp2*", "note": "Its top is the highest of several saddles.", "rev-vdW-DF2": [-0.36, 0.21, 10.1, 10.4, 10.7], "r²SCAN+rVV10": [-0.19, 0.32, 8.9, 9.5, 9.9], "optB88-vdW": [-0.28, 0.2, 10.2, 10.5, 10.8], "RPBE": [0.03, 0.58, 6.2, 7.2, 8.0], "bonds_at_the_saddle": "Ti–C 3.01 Å", "log10_prefactor": 12.3}, {"step": "TiCp2* → Ti(cyclo[CCHCHCHCH])(Cp)* + H*", "rev-vdW-DF2": [0.33, 0.71, 6.3, 7.5, 8.3], "r²SCAN+rVV10": [0.03, 0.64, 7.1, 8.1, 8.8], "optB88-vdW": [0.23, 0.77, 5.7, 6.9, 7.8], "RPBE": [0.14, 0.68, 6.7, 7.8, 8.5], "bonds_at_the_saddle": "C–H 1.51 Å", "log10_prefactor": 13.7}, {"step": "CH3* + H* → CH4*", "rev-vdW-DF2": [-1.06, 0.39, 7.6, 8.4, 8.9], "r²SCAN+rVV10": [-0.81, 0.62, 5.1, 6.4, 7.2], "optB88-vdW": [-0.94, 0.56, 5.8, 6.9, 7.7], "RPBE": [-1.11, 0.54, 6.0, 7.1, 7.8], "bonds_at_the_saddle": "C–H 1.61 Å", "log10_prefactor": 11.8}, {"step": "CH3* → CH3(g)", "rev-vdW-DF2": [1.82, 1.82, -2.9, 0.2, 2.4], "r²SCAN+rVV10": [1.85, 1.85, -3.3, -0.1, 2.2], "optB88-vdW": [1.88, 1.88, -3.5, -0.2, 2.0], "RPBE": [1.46, 1.46, 0.9, 3.4, 5.2], "log10_prefactor": 16.3}, {"step": "CH4* → CH4(g)", "rev-vdW-DF2": [0.17, 0.17, 11.9, 12.0, 12.1], "r²SCAN+rVV10": [0.23, 0.23, 11.3, 11.5, 11.7], "optB88-vdW": [0.22, 0.22, 11.4, 11.6, 11.7], "RPBE": [-0.11, 0.0, 13.0, 13.1, 13.1], "log10_prefactor": 13.5}]}, {"dose": "NH3", "sum": "Ti(cyclo[CCHCHCHCH])(Cp)* + NH3(g) → TiN(s) + 2 CpH(g)", "steps": [{"step": "NH3(g) → NH3*", "rev-vdW-DF2": [-0.86, 0.0, 5.3, 5.2, 5.2], "r²SCAN+rVV10": [-0.93, 0.0, 5.3, 5.2, 5.2], "optB88-vdW": [-0.89, 0.0, 5.3, 5.2, 5.2], "RPBE": [-0.37, 0.0, 5.3, 5.2, 5.2]}, {"step": "NH3* → NH2* + H*", "rev-vdW-DF2": [0.78, 1.06, 2.4, 4.1, 5.2], "r²SCAN+rVV10": [0.55, 1.03, 2.7, 4.3, 5.4], "optB88-vdW": [0.64, 1.08, 2.1, 3.8, 5.0], "RPBE": [0.67, 1.1, 1.9, 3.7, 4.9], "bonds_at_the_saddle": "N–H 1.51 Å", "log10_prefactor": 13.3}, {"step": "Ti(cyclo[CCHCHCHCH])(Cp)* + H* → TiCp2*", "rev-vdW-DF2": [-0.33, 0.38, 8.6, 9.3, 9.8], "r²SCAN+rVV10": [-0.03, 0.61, 6.2, 7.3, 8.2], "optB88-vdW": [-0.23, 0.54, 6.9, 7.9, 8.7], "RPBE": [-0.14, 0.54, 6.9, 7.9, 8.7], "bonds_at_the_saddle": "C–H 1.51 Å", "log10_prefactor": 12.7}, {"step": "TiCp2* → Ti(Cp)* + (Cp)*", "note": "Its top is the highest of several saddles.", "rev-vdW-DF2": [0.36, 0.57, 8.1, 9.1, 9.8], "r²SCAN+rVV10": [0.19, 0.51, 8.8, 9.6, 10.3], "optB88-vdW": [0.28, 0.48, 9.0, 9.9, 10.5], "RPBE": [-0.03, 0.55, 8.3, 9.3, 10.0], "bonds_at_the_saddle": "Ti–C 3.01 Å", "log10_prefactor": 14.1}, {"step": "Ti(Cp)* + NH2* → Ti(NH2)(Cp)*", "rev-vdW-DF2": [-1.72, 0.14, 10.6, 10.8, 11.0], "r²SCAN+rVV10": [-1.6, 0.16, 10.3, 10.6, 10.8], "optB88-vdW": [-1.67, 0.16, 10.3, 10.6, 10.9], "RPBE": [-1.19, 0.37, 8.1, 8.8, 9.3], "bonds_at_the_saddle": "Ti–N 3.25 Å", "log10_prefactor": 12.0}, {"step": "Ti(NH2)(Cp)* → TiCp(NH)* + H*", "rev-vdW-DF2": [0.64, 1.06, 3.0, 4.7, 5.9], "r²SCAN+rVV10": [0.44, 1.08, 2.8, 4.5, 5.8], "optB88-vdW": [0.54, 1.12, 2.3, 4.1, 5.4], "RPBE": [0.46, 1.08, 2.8, 4.5, 5.8], "bonds_at_the_saddle": "N–H 1.40 Å", "log10_prefactor": 14.0}, {"step": "TiCp(NH)* → TiCpN* + H*", "rev-vdW-DF2": [1.05, 1.05, 2.5, 4.2, 5.5], "r²SCAN+rVV10": [0.9, 1.14, 1.5, 3.4, 4.8], "optB88-vdW": [0.93, 1.07, 2.3, 4.1, 5.4], "RPBE": [0.98, 1.19, 1.0, 3.0, 4.4], "bonds_at_the_saddle": "N–H 1.43 Å", "log10_prefactor": 13.5}, {"step": "TiCpN* → TiN* + (Cp)*", "rev-vdW-DF2": [1.47, 1.58, -3.3, -0.4, 1.6], "r²SCAN+rVV10": [1.69, 1.73, -5.0, -1.8, 0.4], "optB88-vdW": [1.43, 1.55, -3.0, -0.2, 1.8], "RPBE": [1.84, 2.0, -7.8, -4.2, -1.6], "bonds_at_the_saddle": "Ti–C 3.13 Å", "log10_prefactor": 13.4}, {"step": "(Cp)* + H* → CpH*", "times": "2", "rev-vdW-DF2": [0.28, 0.88, 3.3, 5.0, 6.1], "r²SCAN+rVV10": [0.53, 1.11, 0.8, 2.9, 4.4], "optB88-vdW": [0.34, 1.01, 1.9, 3.8, 5.1], "RPBE": [0.14, 0.83, 3.8, 5.4, 6.5], "bonds_at_the_saddle": "C–H 1.39 Å", "log10_prefactor": 12.7}, {"step": "CpH* → CpH(g)", "times": "2", "rev-vdW-DF2": [0.69, 0.69, 9.7, 10.8, 11.5], "r²SCAN+rVV10": [0.83, 0.83, 8.1, 9.5, 10.4], "optB88-vdW": [0.8, 0.8, 8.5, 9.8, 10.7], "RPBE": [-0.31, 0.0, 13.0, 13.1, 13.1], "log10_prefactor": 16.8}, {"step": "TiN* → TiN(s), as at a kink, with no saddle by assumption", "reaction_energy_eV": {"rev-vdW-DF2": -4.02, "r²SCAN+rVV10": -4.18, "optB88-vdW": -3.94, "RPBE": -3.71}}]}]}, "competing_reactions": {"fastest_steps_of_each_reactant_and_ligand": {"Ti(CH3)2Cp2*": [{"step": "Ti(CH3)2Cp2* → Ti(CH3)2Cp2(g)", "rev-vdW-DF2": [0.87, 0.87, 8.6, 10.0, 11.0], "r²SCAN+rVV10": [1.08, 1.08, 6.4, 8.2, 9.5], "optB88-vdW": [1.05, 1.05, 6.7, 8.4, 9.7], "RPBE": [-0.29, 0.0, 13.0, 13.1, 13.1], "log10_prefactor": 17.7}, {"step": "Ti(CH3)2Cp2* → Ti(CH3)Cp2* + CH3*", "values": "as above"}, {"step": "Ti(CH3)2Cp2* + H* → Ti(CH3)Cp2* + CH4*", "rev-vdW-DF2": [-1.48, 0.88, 3.2, 4.9, 6.0], "r²SCAN+rVV10": [-1.44, 0.87, 3.2, 4.9, 6.0], "optB88-vdW": [-1.42, 1.0, 1.9, 3.8, 5.1], "RPBE": [-0.46, 0.91, 2.8, 4.5, 5.7], "bonds_at_the_saddle": "Ti–C 2.75 Å, C–H 1.54 Å", "log10_prefactor": 12.5}], "NH3*": [{"step": "NH3* + NH* → 2 NH2*", "rev-vdW-DF2": [-0.42, 0.0, 13.0, 13.1, 13.1], "r²SCAN+rVV10": [-0.51, 0.0, 13.0, 13.1, 13.1], "optB88-vdW": [-0.43, 0.0, 13.0, 13.1, 13.1], "RPBE": [-0.42, 0.04, 12.9, 12.7, 12.5], "bonds_at_the_saddle": "N–H 1.29 Å, N–H 1.34 Å", "log10_prefactor": 13.1}, {"step": "NH3* + N* → NH2* + NH*", "rev-vdW-DF2": [-0.68, 0.15, 11.6, 11.6, 11.6], "r²SCAN+rVV10": [-0.97, 0.11, 12.0, 12.0, 11.9], "optB88-vdW": [-0.91, 0.16, 11.4, 11.5, 11.5], "RPBE": [-1.06, 0.24, 10.6, 10.8, 11.0], "bonds_at_the_saddle": "N–H 1.23 Å, N–H 1.40 Å", "log10_prefactor": 12.9}, {"step": "NH3* → NH3(g)", "rev-vdW-DF2": [0.86, 0.86, 7.0, 8.4, 9.3], "r²SCAN+rVV10": [0.93, 0.93, 6.2, 7.7, 8.8], "optB88-vdW": [0.89, 0.89, 6.7, 8.1, 9.1], "RPBE": [0.37, 0.37, 12.2, 12.7, 13.0], "log10_prefactor": 15.9}, {"step": "NH3* → NH2* + H*", "values": "as above"}], "CH3*": [{"step": "CH3* → CH3(g)", "values": "as above"}, {"step": "CH3* → CH2* + H*", "rev-vdW-DF2": [1.52, 2.06, -9.0, -5.3, -2.8], "r²SCAN+rVV10": [1.59, 2.33, -11.9, -7.7, -4.8], "optB88-vdW": [1.57, 2.18, -10.3, -6.4, -3.7], "RPBE": [1.81, 2.42, -12.8, -8.5, -5.5], "bonds_at_the_saddle": "C–H 1.82 Å", "log10_prefactor": 12.7}], "(Cp)*": [{"step": "(Cp)* → cyclo[CCHCHCHCH]* + H*", "rev-vdW-DF2": [1.65, 2.11, -9.1, -5.4, -2.8], "r²SCAN+rVV10": [1.47, 2.15, -9.5, -5.7, -3.1], "optB88-vdW": [1.56, 2.19, -9.9, -6.1, -3.4], "RPBE": [1.68, 2.21, -10.1, -6.2, -3.5], "bonds_at_the_saddle": "C–H 1.62 Å", "log10_prefactor": 13.2}, {"step": "(Cp)* → CHCHCHCHCH*", "rev-vdW-DF2": [2.23, 2.43, -12.8, -8.4, -5.3], "r²SCAN+rVV10": [2.11, 2.42, -12.7, -8.3, -5.3], "optB88-vdW": [2.08, 2.4, -12.5, -8.2, -5.1], "RPBE": [2.05, 2.6, -14.6, -9.9, -6.6], "bonds_at_the_saddle": "C–C 2.18 Å", "log10_prefactor": 13.0}]}, "the_precursor_alone": {"about": "One dose and purge of the precursor on the clean face at 400 °C, in rev-vdW-DF2's simulation.", "gases_given_off_less_taken_up_per_nm2": {"CH3(g)": 3.6, "Ti(CH3)2Cp2(g)": -2.4, "CH4(g)": 1.0, "CpH(g)": 0.46, "H2(g)": 0.3}, "left_on_each_nm2": {"Ti(cyclo[CCHCHCHCH])(Cp)*": 2.0, "Ti(CH3)(Cp)*": 0.18, "Ti*": 0.11}, "one_of_its_routes": "Ti(CH3)2Cp2(g) → Ti(cyclo[CCHCHCHCH])(Cp)* + CH3(g) + CH4(g)", "steps": [{"step": "Ti(CH3)2Cp2(g) → Ti(CH3)2Cp2*", "values": "as above"}, {"step": "Ti(CH3)2Cp2* → Ti(CH3)Cp2* + CH3*", "values": "as above"}, {"step": "Ti(CH3)Cp2* → Ti(CH3)(Cp)* + (Cp)*", "values": "as above"}, {"step": "Ti(CH3)(Cp)* → Ti(Cp)* + CH3*", "values": "as above"}, {"step": "Ti(Cp)* + (Cp)* → TiCp2*", "values": "as above"}, {"step": "TiCp2* → Ti(cyclo[CCHCHCHCH])(Cp)* + H*", "values": "as above"}, {"step": "CH3* + H* → CH4*", "values": "as above"}, {"step": "CH3* → CH3(g)", "values": "as above"}, {"step": "CH4* → CH4(g)", "values": "as above"}]}, "by_thermodynamics": {"about": "Each reactant's most favourable overall reaction by itself or with the film, whatever its rate, among the calculated solids and this network's gases, by rev-vdW-DF2's free energy at 300 °C.", "Ti(CH3)2Cp2": {"reaction": "Ti(CH3)2Cp2(g) → TiC(s) + 7 C(s) + 4 CH4(g)", "electronic energy, and free energy at 200, 300 and 400 °C with each gas at 1 bar, in eV": {"rev-vdW-DF2": [-5.44, -7.22, -7.55, -7.87], "r²SCAN+rVV10": [-5.5, -7.28, -7.62, -7.93], "optB88-vdW": [-5.45, -7.22, -7.56, -7.87], "RPBE": [-4.68, -6.46, -6.79, -7.11]}, "agreement": "The functionals agree on the sign at 300 °C, where they differ by up to 0.83 eV, or 11% of its mean size."}, "NH3": {"reaction": "NH3(g) → 3/2 H2(g) + 1/2 N2(g)", "electronic energy, and free energy at 200, 300 and 400 °C with each gas at 1 bar, in eV": {"rev-vdW-DF2": [0.84, -0.01, -0.12, -0.24], "r²SCAN+rVV10": [0.99, 0.14, 0.03, -0.09], "optB88-vdW": [0.77, -0.08, -0.19, -0.31], "RPBE": [0.8, -0.05, -0.16, -0.28]}, "agreement": "The functionals disagree on the sign at 300 °C, where they differ by up to 0.22 eV, or 176% of its mean size."}}, "decomposition_in_the_gas": {"method": "Single points in Gaussian bases in our DFT code, on PBE0-D3(BJ) structures, for the single steps that a search with the learned potential OrbMol-v2 found likeliest. Saddles have transition-state theory's rates, and bonds that break without one a ceiling, from rejoining at every collision. The rates are for 10 Pa of the vapour in 100 Pa of N2, and are forward ones alone, so less is lost where the products rejoin. Surfaces, chains and routes of several steps aren't counted, and can be far faster. Against 5 measured rates of silanes' and aluminium alkyls' eliminations at high pressure, the rates were off by a mean factor of 18.1 in ωB97M-V, 19.8 in PBE0-D3(BJ) and 86.0 in r²SCAN-D4. As free-energy barriers, in ωB97M-V, 8 differences between them of over 0.2 eV (0.68 on average) were 29% off, and 100% had the right sign. So ωB97M-V missed our pass mark (tenfold, with differences under 50% off and 85% right in sign). No transition metal's rate was checked, nor the slowing at low pressure. These rates aren't in the simulation.", "Ti(CH3)2Cp2": {"fastest_at_400_°C": "Ti(CH3)2Cp2 → Ti(CH3)Cp2 + CH3", "log10 of a ceiling on the calculated channels' forward rate per second at 200, 300 and 400 °C": {"ωB97M-V": [1.0, 4.1, 6.0], "PBE0-D3(BJ)": [1.0, 4.1, 6.0], "r²SCAN-D4": [0.5, 3.6, 5.8], "ωB97M(2)": [-0.6, 2.1, 4.5], "CCSD(T)": [-0.4, 2.2, 4.4]}}, "NH3": {"fastest_at_400_°C": "NH3 → NH2 + H", "log10 of a ceiling on the calculated channels' forward rate per second at 200, 300 and 400 °C": {"ωB97M-V": [-38.2, -29.6, -23.6], "PBE0-D3(BJ)": [-36.8, -28.6, -22.7], "r²SCAN-D4": [-36.3, -28.1, -22.3], "ωB97M(2)": [-38.4, -29.8, -23.8], "CCSD(T)": [-37.9, -29.4, -23.5]}}}}, "simulated_growth": {"about": "Simulated every 25 °C. Growth is the metal's atoms a nm² in the last cycle, and counts from 0.15. It's unlimited, as in chemical vapour deposition, if it's over 30 or if a dose of the precursor by itself still deposits over a quarter as much after 200 to 1,900 s of it, on the shared steps, which lack any traps or routes that this cycle's add. That deposit may then still be changing, by tenfold or more. What one reactant deposits otherwise is named at about that share, and etching is a net loss of the metal. Such rates assume an endless supply of gas. Self-limited growth needn't be saturated, since the cycle may clear the residues that stop a reactant by itself. A window is where growth is self-limited, the metal's share of the deposit is within 9 at.% of the film's, the precursor doesn't go on depositing with its residues, and no foreign solid is named. One is named only if it's favoured at the end of every dose (in unlimited growth, of the precursor's), among the elements and the incomplete set of compounds, nearly all binary, that were calculated. The face also has to hold over one atom a nm² of each of its foreign elements, even if only in whole ligands, so a solid may be favoured within a window too. Of several, the one that gains most for each of its atoms is named, though another may be more stable. All four functionals put every checked deposition from a halide, a carbonyl or RuO4 too far uphill, by about half of its enthalpy's mean size, so a lack of growth, or etching, may be false even where they agree.", "doubt": "On a nitride the model has only some of the states through which a real cycle may run, and the metal has to lose its halogens and organic ligands before it joins the film. That can decide the outcome, so a lack of growth may be false. The precursor's carbon has no sink in the model's main runs, so any that stays shuts the face, and limits the growth by assumption. A lack of deposition by the precursor alone, or a window's upper end, is therefore no sign that it's stable. In the other limit, if its carbon can also become graphite with no barrier, which may be too easy, the precursor alone still stops up to 650 °C in rev-vdW-DF2. Other residues, or fragments that don't reach bare C, can still shut the face, so that is no sign of stability either.", "rev-vdW-DF2": {"outcomes": {"50 to 125 °C": "no growth of TiN", "150 to 250 °C": "no growth of TiN, with solid C favoured", "275 to 400 °C": "self-limited growth, with solid C favoured", "425 to 650 °C": "self-limited growth"}, "°C": [100, 150, 200, 250, 300, 350, 400], "Ti in a cycle": [0, 0, 0, 0.06, 0.27, 1.2, 2.3], "N in a cycle": [0, 0, 0, 0.06, 0.27, 1.2, 2.3], "Ti from the precursor alone, with no sink for its carbon": [0, 0, 0, 0, 0, 0, 0], "Ti from the precursor alone, if its residues can form solids, and its carbon graphite, with no barrier": [0, 0, 0, 0, 0, 0, 0], "C left in broken ligands by its first dose": [0, 0, 0.0093, 0.16, 1.5, 6.6, 10], "at_250_°C_where_the_cycles_give_no_growth": {"left_on_each_nm2": {"(Cp)*": 1.9, "TiCp(NH)*": 0.41, "TiCpN*": 0.3, "TiCp2(NH)*": 0.086}, "most_limiting_step": "TiCp2(NH)* + H* → TiCp(NH)* + CpH*, in the dose and purge of NH3. Its barrier on the bare face is 0.71 eV. Made ten times faster both ways, it raises the growth a few cycles later from 0.06 to 0.12, the most of 19 tried that pile up no residue. Over the last 20 of 200 more cycles the mean growth is 0.14 with that haste, and 0.059 without."}}, "r²SCAN+rVV10": {"outcomes": {"50 to 125 °C": "no growth of TiN", "150 to 275 °C": "no growth of TiN, with solid C favoured", "300 °C": "no growth of TiN", "325 to 350 °C": "self-limited growth", "375 to 475 °C": "self-limited growth, with solid C favoured", "500 to 650 °C": "self-limited growth"}, "°C": [100, 150, 200, 250, 300, 350, 400], "Ti in a cycle": [0, 0, 0, 0.0097, 0.089, 0.37, 1.1], "N in a cycle": [0, 0, 0, 0.0097, 0.089, 0.37, 1.1], "Ti from the precursor alone, with no sink for its carbon": [0, 0, 0, 0, 0, 0, 0], "Ti from the precursor alone, if its residues can form solids, and its carbon graphite, with no barrier": [0, 0, 0, 0, 0, 0, 0], "C left in broken ligands by its first dose": [0, 0, 0.036, 0.71, 5.5, 12, 12], "at_300_°C_where_the_cycles_give_no_growth": {"left_on_each_nm2": {"(Cp)*": 2.2, "NH*": 1.0, "TiCpN*": 0.48}, "most_limiting_step": "(Cp)* + H* → CpH*, in the dose and purge of NH3. Its barrier on the bare face is 1.11 eV. Made ten times faster both ways, it raises the growth a few cycles later from 0.089 to 0.26, the most of 16 tried that pile up no residue. Over the last 20 of 200 more cycles the mean growth is 0.26 with that haste, and 0.089 without."}}, "optB88-vdW": {"outcomes": {"50 to 150 °C": "no growth of TiN", "175 to 225 °C": "no growth of TiN, with solid C favoured", "250 to 275 °C": "no growth of TiN", "300 to 325 °C": "self-limited growth", "350 to 425 °C": "self-limited growth, with solid C favoured", "450 to 650 °C": "self-limited growth"}, "°C": [100, 150, 200, 250, 300, 350, 400], "Ti in a cycle": [0, 0, 0.0069, 0.046, 0.5, 1.3, 2.2], "N in a cycle": [0, 0, 0.0069, 0.046, 0.5, 1.3, 2.2], "Ti from the precursor alone, with no sink for its carbon": [0, 0, 0, 0, 0, 0, 0], "Ti from the precursor alone, if its residues can form solids, and its carbon graphite, with no barrier": [0, 0, 0, 0, 0, 0, 0], "earlier_cycles_that_did_grow_where_the_last_doesn't,_if_ten_or_more": {"250 °C": 18, "275 °C": 15}, "C left in broken ligands by its first dose": [0, 0, 0.0065, 0.11, 1.1, 6.2, 11], "at_275_°C_where_the_cycles_give_no_growth": {"left_on_each_nm2": {"(Cp)*": 2.5, "NH*": 0.47, "TiCpN*": 0.051}, "most_limiting_step": "TiCp2(NH)* + H* → TiCp(NH)* + CpH*, in the dose and purge of NH3. Its barrier on the bare face is 0.72 eV. Made ten times faster both ways, it raises the growth a few cycles later from 0.15 to 0.75, the most of 18 tried that pile up no residue. Over the last 20 of 200 more cycles the mean growth is 0.76 with that haste, and 0.15 without."}}, "RPBE": {"outcomes": {"50 to 650 °C": "no growth of TiN"}, "°C": [100, 150, 200, 250, 300, 350, 400], "Ti in a cycle": [0, 0, 0, 0, 0, 0, 0], "N in a cycle": [0, 0, 0, 0, 0, 0, 0], "Ti from the precursor alone, with no sink for its carbon": [0, 0, 0, 0, 0, 0, 0], "Ti from the precursor alone, if its residues can form solids, and its carbon graphite, with no barrier": [0, 0, 0, 0, 0, 0, 0], "C left in broken ligands by its first dose": [0, 0, 0, 0, 0, 0, 0], "at_400_°C_where_the_cycles_give_no_growth": {"left_on_each_nm2": {}, "most_limiting_step": "Ti(CH3)2Cp2* → Ti(CH3)Cp2* + CH3*, in the dose and purge of Ti(CH3)2Cp2. Its barrier on the bare face is 0.65 eV. Made ten times faster both ways, it raises the growth a few cycles later from 2.9e-06 to 2.3e-05, the most of 23 tried that pile up no residue. Over the last 20 of 200 more cycles the mean growth is 2.9e-05 with that haste, and 2.9e-06 without."}}, "rev-vdW-DF2, if every adsorbate crowds every other": {"50 to 175 °C": "no growth of TiN", "200 to 300 °C": "no growth of TiN, with solid C favoured", "325 to 400 °C": "self-limited growth, with solid C favoured", "425 to 650 °C": "self-limited growth"}}, "one_simulated_cycle": {"about": "Cycle 10 of rev-vdW-DF2's simulation at 350 °C, on each nm². Only the largest amounts are given.", "doses": [{"dose": "Ti(CH3)2Cp2", "gases_given_off_less_taken_up": {"CH3(g)": 1.8, "Ti(CH3)2Cp2(g)": -1.2, "CH4(g)": 0.64, "CpH(g)": 0.49, "H2(g)": 0.036}, "left_after_its_purge": {"Ti(cyclo[CCHCHCHCH])(Cp)*": 1.2, "(Cp)*": 0.96}, "change_in_solids": {}}, {"dose": "NH3", "gases_given_off_less_taken_up": {"CpH(g)": 1.9, "NH3(g)": -1.3, "H2(g)": 0.45, "N2(g)": 0.07}, "left_after_its_purge": {"(Cp)*": 1.4}, "change_in_solids": {"TiN(s)": 1.2}}]}, "simulated_window_up_to_400_°C": {"rev-vdW-DF2": "none", "r²SCAN+rVV10": "325 to 350 °C", "optB88-vdW": "300 to 325 °C", "RPBE": "none", "agreement": "The functionals disagree on whether there is one.", "rev-vdW-DF2, if every adsorbate crowds every other": "none", "what the precursor's own deposition leaves of each window if its carbon can also become graphite with no barrier": {"r²SCAN+rVV10": "325 to 350 °C", "optB88-vdW": "300 to 325 °C"}, "self-limited growth, without the window's other conditions": {"rev-vdW-DF2": "275 to 400 °C", "r²SCAN+rVV10": "325 to 400 °C", "optB88-vdW": "300 to 400 °C", "RPBE": "none"}}}